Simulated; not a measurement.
{"formula": "Ca2AcPaSe6", "space_group": "R3", "property": "orbital make-up of the electronic states", "method": {"name": "r²SCAN+rVV10, with Löwdin's projections of the states", "program": "our DFT code", "known_error": "In our tests on 61 crystals, our DFT code and VASP agreed within 0.05 eV on a centre and 1 point on a share nine times in ten, but another choice of orbitals often changes a share by 10 to 60% of itself, and typically moves a centre by 0.1 eV, or by 0.3 for an early metal's d and 0.7 for a metal's p."}, "notes": ["Our DFT code projects the states on free atoms' orbitals, made orthogonal by Löwdin's method, and our own script averages over energy, so counts and shares are approximate.", "A shell's centre is the mean energy of the middle 80% of its filled states, over all its element's atoms, and its marks are the means around their 10% and 90% points. Its count includes its share of the bonds, so a formally empty shell has one too.", "In reality the 5f states of Pa are much changed by spin–orbit coupling and by correlation, which are left out, so their figures are only a rough guide.", "The shares of the highest filled and the lowest empty state are means over any states that are degenerate with them. Those within 0.3 eV can differ, since a flatter band nearby can outweigh that state.", "The rest of the states lies in shells that aren't named, such as most elements' outer s, or in no orbital, as between the atoms. Most metals' empty p shells aren't projected on, so their neighbours' counts and shares take in part of that weight.", "The empty d shell of Ca is projected on for the shares, and not for the counts.", "The d shells of Ca, Ac and Pa are wide enough to take in part of the neighbours' states, so their weight in the filled states can be too high.", "The f shell of Ac is empty in the free atom, so its count is mixed in from other states, and its weight in the filled states depends much on the projection.", "These states are calculated without spin–orbit coupling, which would split Se 4p.", "The remaining notes are on the crystal's structure and ground state.", "Few compounds of Pa have been made, so a missing competing phase is likelier than usual.", "The gap in r²SCAN+rVV10 is typically 20 to 30% too narrow, by our tests.", "With spin–orbit coupling a gap in r²SCAN+rVV10 is usually too narrow, so it needn't be nearer the real one than the gap without."], "values": {"filled_shells": {"Ac 6d": {"electrons_per_atom": 1.8, "centre_eV": null, "lower_mark_eV": null, "upper_mark_eV": -0.7}, "Ac 5f": {"electrons_per_atom": 0.5, "centre_eV": -2.17, "lower_mark_eV": -11.1, "upper_mark_eV": -0.2}, "Pa 6d": {"electrons_per_atom": 2.7, "centre_eV": null, "lower_mark_eV": null, "upper_mark_eV": -1.1}, "Pa 5f": {"electrons_per_atom": 1.7, "centre_eV": -0.76, "lower_mark_eV": -2.2, "upper_mark_eV": -0.2}, "Se 4p": {"electrons_per_atom": 4.7, "centre_eV": -1.26, "lower_mark_eV": -2.5, "upper_mark_eV": -0.2}}, "shares_within_0.3_eV_of_the_valence_band_top_percent": {"Se 4p": 85, "Pa 5f": 6, "Ca 3d": 3, "Ac 5f": 2, "Ac 6d": 1, "Pa 6d": 1, "the rest": 2}, "shares_within_0.3_eV_of_the_conduction_band_bottom_percent": {"Pa 5f": 92, "Se 4p": 4, "Ac 6d": 1, "Ca 3d": 1, "the rest": 1}, "shares_of_the_highest_filled_state_percent": {"Se 4p": 88, "Pa 5f": 4, "Ca 3d": 2, "Ac 5f": 2, "Ac 6d": 1, "Pa 6d": 1, "the rest": 2}, "shares_of_the_lowest_empty_state_percent": {"Pa 5f": 98, "Ca 3d": 1}}, "structure": {"cell": {"a": 7.382, "c": 19.663}, "sites": [["Ca", "3a", 0, 0, 0], ["Ca", "3a", 0, 0, 0.4882], ["Ac", "3a", 0, 0, 0.2021], ["Pa", "3a", 0, 0, 0.688], ["Se", "9b", 0.0254, 0.7254, 0.5964], ["Se", "9b", 0.0306, 0.3363, 0.761]], "relaxed_in": "r²SCAN+rVV10", "starting_structure": "a calculated one from the Alexandria database"}, "ground_state": {"method": "r²SCAN+rVV10", "program": "our DFT code", "energy_above_hull_meV_per_atom": 97, "magnetic_order": "none"}, "notes_on_the_results": {"notes": ["Part of Ac 6d lies far down, among the s bands, which pull its lower mark down to −11.3 eV, and can pull its centre too, which comes out at −2.98 eV, so neither is given as a value.", "Part of Pa 6d lies far down, among the s bands, which pull its lower mark down to −11.4 eV, and can pull its centre too, which comes out at −3.38 eV, so neither is given as a value.", "Energies are from the valence-band top, and states are counted down to −12 eV, or −17 for Ac 6d, Pa 6d and Se 4p. A shell may have gaps between its marks, so its centre is a mean and needn't be a level. Weight in a distant band can pull a mark far out, and the centre too."]}, "run_times": {"this_property": ["Our DFT code, r²SCAN+rVV10 single point with density of states, 2 runs (10 atoms, 4×4×4 k-mesh, 9×9×9 k-mesh for the density of states): 61 s to 1.7 min each on 16 vCPUs (Intel Xeon).", "Of these, the runs added for the analysis of the shells (methods run: r²SCAN+rVV10) used 27 vCPU-minutes.", "Of these, the runs added for the analysis of the band edges (methods run: r²SCAN+rVV10) used 16 vCPU-minutes.", "A calculation may also rest on runs that weren't added for it."]}}